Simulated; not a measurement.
{"formula": "Co4Ni3", "space_group": "P6_3/m", "property": "relaxed structure and formation energy", "method": {"name": "r²SCAN", "program": "dft", "known_error": "On magnetic metals in our tests, it missed measured formation enthalpies by 0.08 eV per atom and volumes by 2% on average. Its competing phases and elements may have used one too. Put on one zero, their energies agreed within 0.13 meV per atom in nine of ten, but about one magnetic run in fifty ended in another state."}, "notes": ["A learned potential took the relaxation's first steps, and DFT finished it. No distortion of lower symmetry was looked for, except any that an order of spins or orbitals brings, so the crystal may be unstable against one.", "The hull is built from a list of measured and predicted phases of these elements, in the same method. Most of those were relaxed by a learned potential and then loosely by DFT, which in a few left the potential's cell as it was.", "In our tests the cohesive energies of 22 transition metals missed by 0.4 eV per atom on average, and a compound carries its elements' errors in proportion.", "The states at the Fermi level are averaged over about 0.1 eV.", "A label such as Co1 counts that element's sites, in the structure's order.", "The formation energy is relative to ferromagnetic fcc Co (lower in r²SCAN than its usual form) and ferromagnetic fcc Ni.", "Our list of phases has no other structure of this formula, so none was compared.", "r²SCAN puts the magnetic metals Cr, Fe and Co too low in energy beside many of their compounds, so one that has been made can seem unstable, most of all where that element is among its competing phases. In our tests, the formation energies of CoSb, Co₂P, Zr₂Co, HfCo₂, FeGe, FeSi and Cr₃Si lay about 0.1 to 0.2 eV per atom above measured ones, but those of Pt's alloys with Cr or Fe (CrPt₃, FePt, FePt₃ and Fe₃Pt) lay about as far below.", "r²SCAN can give a metal moments that are too large, or that the real one lacks, and can choose the wrong order."], "structure": {"cell": {"a": 6.553, "c": 3.988}, "sites": [["Co", "2c", "1/3", "2/3", 0.25], ["Co", "6h", 0.4772, 0.0951, 0.25], ["Ni", "6h", 0.0484, 0.8116, 0.25]], "relaxed_in": "r²SCAN", "before_relaxation": {"source": "a calculated one from the Alexandria database", "space_group": "P6_3/m", "cell": {"a": 6.608, "c": 4.027}, "sites": [["Co", "2c", "1/3", "2/3", 0.25], ["Co", "6h", 0.4775, 0.0947, 0.25], ["Ni", "6h", 0.0469, 0.8087, 0.25]]}}, "values": {"formation_energy_eV_per_atom": 0.006, "energy_above_hull_meV_per_atom": 30, "cohesive_energy_eV_per_atom": 4.69, "band_gap_eV": 0.0, "states_at_fermi_level_per_eV_per_atom": 0.73, "unenhanced_sommerfeld_coefficient_mJ_per_K2_per_mol_of_atoms": 1.73, "density_g_per_cm3": 9.22, "volume_Å3_per_atom": 10.6, "magnetic_order": "ferromagnetic", "kind_of_order_is_decided_in_this_method": true, "net_moment_μB_per_formula_unit": 9.45, "dimensions_of_bonding": 3, "is_polar": false, "nearest_neighbours_Å": {"Co–Co": 2.45, "Ni–Ni": 2.45}, "neighbours": {"Co1": "9 Co (6 at 2.45 and 3 at 2.47 Å) and 3 Ni at 2.48 Å [anticuboctahedron]", "Co2": "7 Co (4 at 2.45 and 3 at 2.47 Å) and 5 Ni (2 at 2.46, 2 at 2.48 and 1 at 2.49 Å) [anticuboctahedron]", "Ni": "6 Ni (4 at 2.45 and 2 at 2.46 Å) and 6 Co (2 at 2.46, 3 at 2.48 and 1 at 2.49 Å) [anticuboctahedron]"}, "lowest_mixture_of_other_formulas": [{"formula": "CoNi", "space_group": "Pmma", "share_of_atoms": 0.714, "formation_energy_eV_per_atom": -0.024, "structure_is_from": "our own calculations"}, {"formula": "Co3Ni", "space_group": "P6_3/mmc", "share_of_atoms": 0.286, "formation_energy_eV_per_atom": -0.021, "structure_is_from": "the Materials Project"}], "energy_above_that_mixture_meV_per_atom": 30}, "notes_on_the_results": {"notes": ["The relaxed crystal is itself among the listed phases, one from Alexandria."]}, "run_times": {"relaxation_and_ground_state": ["The learned potential PET-OMat, first guess at the structure, which DFT may not use (14 atoms): 9 s on 4 vCPUs (Intel Xeon).", "r²SCAN single point, 3 runs: from 14 s (14 atoms, 96 k-points, spin-polarised) to 36 s (28 atoms, 180 k-points, spin-polarised, light settings) on 4 vCPUs (AMD EPYC), summing to 65 s.", "r²SCAN single point, 5 runs (spin-polarised): from 7 s (14 atoms, 360 k-points, light settings) to 58 s (28 atoms, 288 k-points) on 16 vCPUs, summing to 2.1 min.", "r²SCAN single point (14 atoms, 576 k-points, spin-polarised): 4 s on one H100 GPU.", "r²SCAN relaxation (14 atoms, 324 k-points, spin-polarised, 6 steps): 4 s on one H100 GPU.", "r²SCAN relaxation, 2 runs (spin-polarised): 62 s (28 atoms, 180 k-points, 7 steps) and 68 s (14 atoms, 360 k-points, 6 steps) on 16 vCPUs (AMD EPYC).", "r²SCAN relaxation (14 atoms, 324 k-points, spin-polarised, 2 steps): 43 s on 4 vCPUs (Intel Xeon 6975P-C).", "r²SCAN single point, 7 runs (spin-polarised, light settings): from 45 s (28 atoms, 180 k-points) to 3.5 min (14 atoms, 360 k-points) on 16 vCPUs, summing to 11 min.", "r²SCAN single point (14 atoms, 360 k-points, spin-polarised, light settings): 2.0 min on 4 vCPUs (AMD EPYC 9R45).", "r²SCAN single point (14 atoms, 360 k-points, spin-polarised, light settings): 3.3 min on one H100 GPU.", "r²SCAN single point, with its SCF unconverged, 3 runs (14 atoms, 360 k-points, spin-polarised, light settings): 6.5 to 16 min each on 4 vCPUs, summing to 35 min.", "r²SCAN relaxation (14 atoms, 360 k-points, spin-polarised, 8 steps): 6.7 min on 16 vCPUs (AMD EPYC).", "r²SCAN single point with band energies (14 atoms, 832 k-points, bands at 186 k-points, spin-polarised): 74 s on 4 vCPUs (AMD EPYC 9R45).", "Together these used 8.6 vCPU-hours and 3.4 min of an H100."]}}